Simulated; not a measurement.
{"formula": "C21H30CuF6Sb", "space_group": "R3", "property": "effective masses", "method": {"name": "r²SCAN+rVV10 without spin–orbit coupling or phonons, as the bare bands' conductivity masses, averaged over each edge's carriers at 300 K", "program": "The DFT code and BoltzTraP2 26.3.1"}, "notes": ["A carrier's mass is the harmonic mean over directions.", "The distance to the next band is the least at one k-point, among the states within 0.1 eV of the edge.", "A density-of-states mass gives the effective density of states at 300 K, and can lie under the conductivity mass where a band isn't parabolic.", "Coordinates of k are in the reciprocal axes of the conventional cell.", "The remaining notes are on the crystal's structure and ground state.", "r²SCAN+rVV10 puts Cu's and Ag's filled d levels too high, so such a compound's gap is typically 0.6 to 1.1 eV too narrow, and can close."], "structure": {"cell": {"a": 11.141, "c": 13.786}, "sites": [["Cu", "3a", 0, 0, -0.0012], ["C", "9b", 0.0014, 0.809, 0.0032], ["C", "9b", 0.0095, 0.7581, 0.1034], ["C", "9b", 0.0346, 0.4405, 0.7317], ["C", "9b", 0.0872, 0.6767, 0.085], ["C", "9b", 0.086, 0.2195, 0.9807], ["C", "9b", 0.0975, 0.5408, 0.8176], ["C", "9b", 0.2076, 0.4435, 0.0595], ["Sb", "3a", 0, 0, 0.7057], ["H", "9b", 0.0306, 0.341, 0.7359], ["H", "9b", 0.0526, 0.2245, 0.9077], ["H", "9b", 0.0444, 0.797, 0.4844], ["H", "9b", 0.031, 0.1283, 0.1657], ["H", "9b", 0.036, 0.5009, 0.8837], ["H", "9b", 0.0378, 0.5997, 0.0279], ["H", "9b", 0.1208, 0.7542, 0.8095], ["H", "9b", 0.1543, 0.0231, 0.4466], ["H", "9b", 0.1527, 0.7424, 0.6172], ["H", "9b", 0.1751, 0.0629, 0.3216], ["F", "9b", 0.0905, 0.9295, 0.6276], ["F", "9b", 0.1583, 0.0858, 0.7871]], "relaxed_in": "r²SCAN+rVV10", "starting_structure": "a measured one from the Crystallography Open Database"}, "values": {"electron_mass_mₑ": 3.8, "electron_masses_by_direction_mₑ": {"in the ab plane": 3.7, "along c": 4.1}, "electron_density_of_states_mass_mₑ": 2.8, "effective_density_of_conduction_states_at_300_K_per_cm3": 1.1e+20, "conduction_bottom_at": "Γ", "distance_to_the_next_conduction_band_eV": 0.79, "hole_mass_mₑ": 8.5, "hole_masses_by_direction_mₑ": {"in the ab plane": 7.0, "along c": 15}, "hole_density_of_states_mass_mₑ": 9.6, "effective_density_of_valence_states_at_300_K_per_cm3": 7.5e+20, "valence_top_at": "near k = (0, 0, 0.39)", "distance_to_the_next_valence_band_eV": 0.0}, "ground_state": {"method": "r²SCAN+rVV10", "program": "dft", "energy_above_hull_meV_per_atom": 118, "magnetic_order": "none"}, "notes_on_the_results": {"notes": ["The remaining notes are on the crystal's structure and ground state.", "Its volume ends 5% smaller than in the measured structure from which it began. The calculation leaves out thermal and zero-point expansion."], "on_the_method": {"known_error": "We have no test on crystals of molecules or on bands as narrow as its electrons' and holes', whose masses depend strongly on the functional, and whose real carriers often hop as small polarons."}}, "run_times": {"this_property": ["r²SCAN+rVV10 single point with band energies, 6 runs (59 atoms, 3×3×3 k-mesh): from 5 s (bands at 1 k-point) to 2.5 min (bands at 320 k-points) on 16 vCPUs, summing to 4.5 min.", "BoltzTraP2, band interpolation and Boltzmann transport (59 atoms, 3 bands, 179 irreducible k-points): 4 s on 4 vCPUs (AMD EPYC).", "Together these used 72 vCPU-minutes."]}}